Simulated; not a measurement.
{"series": "Core levels after adsorption of Al(NMe2)3 on Ru(0001)", "what_changes": "how the surface is ended", "about": "These values are gathered from the members' own records, and the series may have further members that aren't given here. A pair of members is compared in the methods that have both. The methods disagree on it if two put it in opposite orders, each by more than any stated margin, and it's otherwise too close to tell if one is within that margin. Signs are counted likewise. A percentage is null where the mean size is within the margin. Agreement between methods doesn't show that they're right.", "quantities": [{"quantity": "Al 2p3/2 binding energy from the Fermi level, in eV", "methods_and_checks": ["Plane-wave PAW DFT in VASP 6.6.1, as the difference of total energies with and without a core hole, corrected on a surface for the hole's periodic images. Each functional takes the same structure, which r²SCAN+rVV10 in our DFT code relaxed, mostly from a learned potential's proposal. Each element's binding energies are tied to one measured line, so the functionals' agreement on their size shows little, and it's their changes between members that test them. The runs have a frozen core, and on our test molecules r²SCAN's 2p shifts of Al, Si, P and S were on average 6 to 7% larger than all-electron PySCF's, by up to 0.6 eV, and some metals' were off by as large a share or more. A small shift whose initial- and final-state parts nearly cancel can be off by a larger one. A member with unlike atoms of an element gives the sort that its note names. Unless the quantity names an element, that atom can be of another element from one member to the next, as the one that binds comes first. Outside metals each face has its own zero, its vacuum level, so a change of binding energy between faces includes that of their potentials, and spectra wouldn't show it as it stands. Members can differ in their site and coverage, and their own records have the known errors."], "members": [{"member": "bare Ru(0001)", "note": "2p3/2 of Al in Al(NMe2)3, bonded to 3 N, and to 3 Ru of the surface; its sort is unchecked against measurements", "r²SCAN": 73.37, "RPBE": 73.36, "PBEsol": 73.24}, {"member": "Ru(0001), with a full layer of H in fcc hollows", "note": "2p3/2 of Al in Al(NMe2)3, bonded to 3 N, and to Ru of the surface; its sort is unchecked against measurements", "r²SCAN": 72.81, "RPBE": 72.85, "PBEsol": 72.73}, {"member": "Ru(0001), with a quarter layer of O in hcp hollows (2×2)", "note": "2p3/2 of Al in Al(NMe2)3, bonded to 3 N, and to O of the surface; its sort is unchecked against measurements", "r²SCAN": 73.02, "RPBE": 73.1, "PBEsol": 72.96}], "agreement": {"margin": 0.1, "all methods": {"on_each_member's_sign": {"agree": 3, "disagree": 0}, "on_each_pair's_order": {"agree": 3, "disagree": 0}}, "RPBE against r²SCAN": {"on_each_member's_sign": {"agree": 3, "disagree": 0}, "on_each_pair's_order": {"agree": 3, "disagree": 0}, "mean_difference": 0.0367, "mean_absolute_difference_as_percent_of_the_mean_size": 0.1, "mean_absolute_difference_in_changes_between_members_as_percent_of_their_mean_size": 16.1}, "PBEsol against r²SCAN": {"on_each_member's_sign": {"agree": 3, "disagree": 0}, "on_each_pair's_order": {"agree": 3, "disagree": 0}, "mean_difference": -0.09, "mean_absolute_difference_as_percent_of_the_mean_size": 0.1, "mean_absolute_difference_in_changes_between_members_as_percent_of_their_mean_size": 12.5}}}, {"quantity": "shift from free Al(NMe2)3's Al bonded to 3 N, in eV", "methods_and_checks": ["Plane-wave PAW DFT in VASP 6.6.1, as the difference of total energies with and without a core hole, corrected on a surface for the hole's periodic images. Each functional takes the same structure, which r²SCAN+rVV10 in our DFT code relaxed, mostly from a learned potential's proposal. Each element's binding energies are tied to one measured line, so the functionals' agreement on their size shows little, and it's their changes between members that test them. The runs have a frozen core, and on our test molecules r²SCAN's 2p shifts of Al, Si, P and S were on average 6 to 7% larger than all-electron PySCF's, by up to 0.6 eV, and some metals' were off by as large a share or more. A small shift whose initial- and final-state parts nearly cancel can be off by a larger one. A member with unlike atoms of an element gives the sort that its note names. Unless the quantity names an element, that atom can be of another element from one member to the next, as the one that binds comes first. Outside metals each face has its own zero, its vacuum level, so a change of binding energy between faces includes that of their potentials, and spectra wouldn't show it as it stands. Members can differ in their site and coverage, and their own records have the known errors."], "members": [{"member": "bare Ru(0001)", "note": "2p3/2 of Al in Al(NMe2)3, bonded to 3 N, and to 3 Ru of the surface; counted from free Al(NMe2)3's Al bonded to 3 N; its sort is unchecked against measurements", "r²SCAN": -0.26, "RPBE": -0.37, "PBEsol": -0.15}, {"member": "Ru(0001), with a full layer of H in fcc hollows", "note": "2p3/2 of Al in Al(NMe2)3, bonded to 3 N, and to Ru of the surface; counted from free Al(NMe2)3's Al bonded to 3 N; its sort is unchecked against measurements", "r²SCAN": -0.86, "RPBE": -0.91, "PBEsol": -0.8}, {"member": "Ru(0001), with a quarter layer of O in hcp hollows (2×2)", "note": "2p3/2 of Al in Al(NMe2)3, bonded to 3 N, and to O of the surface; counted from free Al(NMe2)3's Al bonded to 3 N; its sort is unchecked against measurements", "r²SCAN": -0.45, "RPBE": -0.47, "PBEsol": -0.3}], "agreement": {"margin": 0.1, "all methods": {"on_each_member's_sign": {"agree": 3, "disagree": 0}, "on_each_pair's_order": {"agree": 2, "disagree": 0, "too_close_to_tell": 1}}, "RPBE against r²SCAN": {"on_each_member's_sign": {"agree": 3, "disagree": 0}, "on_each_pair's_order": {"agree": 2, "disagree": 0, "too_close_to_tell": 1}, "mean_difference": -0.06, "mean_absolute_difference_as_percent_of_the_mean_size": 11.5, "mean_absolute_difference_in_changes_between_members_as_percent_of_their_mean_size": 15.0}, "PBEsol against r²SCAN": {"on_each_member's_sign": {"agree": 3, "disagree": 0}, "on_each_pair's_order": {"agree": 3, "disagree": 0}, "mean_difference": 0.107, "mean_absolute_difference_as_percent_of_the_mean_size": 20.4, "mean_absolute_difference_in_changes_between_members_as_percent_of_their_mean_size": 15.0}}}, {"quantity": "N 1s binding energy from the Fermi level, in eV", "methods_and_checks": ["Plane-wave PAW DFT in VASP 6.6.1, as the difference of total energies with and without a core hole, corrected on a surface for the hole's periodic images. Each functional takes the same structure, which r²SCAN+rVV10 in our DFT code relaxed, mostly from a learned potential's proposal. Each element's binding energies are tied to one measured line, so the functionals' agreement on their size shows little, and it's their changes between members that test them. The runs have a frozen core, and on our test molecules r²SCAN's 2p shifts of Al, Si, P and S were on average 6 to 7% larger than all-electron PySCF's, by up to 0.6 eV, and some metals' were off by as large a share or more. A small shift whose initial- and final-state parts nearly cancel can be off by a larger one. A member with unlike atoms of an element gives the sort that its note names. Unless the quantity names an element, that atom can be of another element from one member to the next, as the one that binds comes first. Outside metals each face has its own zero, its vacuum level, so a change of binding energy between faces includes that of their potentials, and spectra wouldn't show it as it stands. Members can differ in their site and coverage, and their own records have the known errors."], "members": [{"member": "bare Ru(0001)", "note": "1s of N in Al(NMe2)3, bonded to 2 C and Al, and to Ru of the surface; its sort is unchecked against measurements", "r²SCAN": 398.72, "RPBE": 398.72, "PBEsol": 398.84}, {"member": "Ru(0001), with a full layer of H in fcc hollows", "note": "1s of N in Al(NMe2)3, bonded to 2 C and Al, and to Ru of the surface; its sort is unchecked against measurements", "r²SCAN": 397.71, "RPBE": 397.77, "PBEsol": 397.97}, {"member": "Ru(0001), with a quarter layer of O in hcp hollows (2×2)", "note": "1s of N in Al(NMe2)3, bonded to 2 C and Al; its sort is unchecked against measurements", "r²SCAN": 397.62, "RPBE": 397.68, "PBEsol": 397.81}], "agreement": {"margin": 0.1, "all methods": {"on_each_member's_sign": {"agree": 3, "disagree": 0}, "on_each_pair's_order": {"agree": 2, "disagree": 0, "too_close_to_tell": 1}}, "RPBE against r²SCAN": {"on_each_member's_sign": {"agree": 3, "disagree": 0}, "on_each_pair's_order": {"agree": 2, "disagree": 0, "too_close_to_tell": 1}, "mean_difference": 0.04, "mean_absolute_difference_as_percent_of_the_mean_size": 0.0, "mean_absolute_difference_in_changes_between_members_as_percent_of_their_mean_size": 5.5}, "PBEsol against r²SCAN": {"on_each_member's_sign": {"agree": 3, "disagree": 0}, "on_each_pair's_order": {"agree": 2, "disagree": 0, "too_close_to_tell": 1}, "mean_difference": 0.19, "mean_absolute_difference_as_percent_of_the_mean_size": 0.0, "mean_absolute_difference_in_changes_between_members_as_percent_of_their_mean_size": 12.7}}}, {"quantity": "shift from free Al(NMe2)3's N bonded to 2 C and Al, in eV", "methods_and_checks": ["Plane-wave PAW DFT in VASP 6.6.1, as the difference of total energies with and without a core hole, corrected on a surface for the hole's periodic images. Each functional takes the same structure, which r²SCAN+rVV10 in our DFT code relaxed, mostly from a learned potential's proposal. Each element's binding energies are tied to one measured line, so the functionals' agreement on their size shows little, and it's their changes between members that test them. The runs have a frozen core, and on our test molecules r²SCAN's 2p shifts of Al, Si, P and S were on average 6 to 7% larger than all-electron PySCF's, by up to 0.6 eV, and some metals' were off by as large a share or more. A small shift whose initial- and final-state parts nearly cancel can be off by a larger one. A member with unlike atoms of an element gives the sort that its note names. Unless the quantity names an element, that atom can be of another element from one member to the next, as the one that binds comes first. Outside metals each face has its own zero, its vacuum level, so a change of binding energy between faces includes that of their potentials, and spectra wouldn't show it as it stands. Members can differ in their site and coverage, and their own records have the known errors."], "members": [{"member": "bare Ru(0001)", "note": "1s of N in Al(NMe2)3, bonded to 2 C and Al, and to Ru of the surface; counted from free Al(NMe2)3's N bonded to 2 C and Al; its sort is unchecked against measurements", "r²SCAN": 0.33, "RPBE": 0.21, "PBEsol": 0.42}, {"member": "Ru(0001), with a full layer of H in fcc hollows", "note": "1s of N in Al(NMe2)3, bonded to 2 C and Al, and to Ru of the surface; counted from free Al(NMe2)3's N bonded to 2 C and Al; its sort is unchecked against measurements", "r²SCAN": -0.72, "RPBE": -0.76, "PBEsol": -0.6}, {"member": "Ru(0001), with a quarter layer of O in hcp hollows (2×2)", "note": "1s of N in Al(NMe2)3, bonded to 2 C and Al; counted from free Al(NMe2)3's N bonded to 2 C and Al; its sort is unchecked against measurements", "r²SCAN": -0.6, "RPBE": -0.67, "PBEsol": -0.48}], "agreement": {"margin": 0.1, "all methods": {"on_each_member's_sign": {"agree": 3, "disagree": 0}, "on_each_pair's_order": {"agree": 2, "disagree": 0, "too_close_to_tell": 1}}, "RPBE against r²SCAN": {"on_each_member's_sign": {"agree": 3, "disagree": 0}, "on_each_pair's_order": {"agree": 2, "disagree": 0, "too_close_to_tell": 1}, "mean_difference": -0.0767, "mean_absolute_difference_as_percent_of_the_mean_size": 13.9, "mean_absolute_difference_in_changes_between_members_as_percent_of_their_mean_size": 7.6}, "PBEsol against r²SCAN": {"on_each_member's_sign": {"agree": 3, "disagree": 0}, "on_each_pair's_order": {"agree": 3, "disagree": 0}, "mean_difference": 0.11, "mean_absolute_difference_as_percent_of_the_mean_size": 20.0, "mean_absolute_difference_in_changes_between_members_as_percent_of_their_mean_size": 2.9}}}, {"quantity": "C 1s binding energy from the Fermi level, in eV", "methods_and_checks": ["Plane-wave PAW DFT in VASP 6.6.1, as the difference of total energies with and without a core hole, corrected on a surface for the hole's periodic images. Each functional takes the same structure, which r²SCAN+rVV10 in our DFT code relaxed, mostly from a learned potential's proposal. Each element's binding energies are tied to one measured line, so the functionals' agreement on their size shows little, and it's their changes between members that test them. The runs have a frozen core, and on our test molecules r²SCAN's 2p shifts of Al, Si, P and S were on average 6 to 7% larger than all-electron PySCF's, by up to 0.6 eV, and some metals' were off by as large a share or more. A small shift whose initial- and final-state parts nearly cancel can be off by a larger one. A member with unlike atoms of an element gives the sort that its note names. Unless the quantity names an element, that atom can be of another element from one member to the next, as the one that binds comes first. Outside metals each face has its own zero, its vacuum level, so a change of binding energy between faces includes that of their potentials, and spectra wouldn't show it as it stands. Members can differ in their site and coverage, and their own records have the known errors."], "members": [{"member": "bare Ru(0001)", "note": "1s of C in Al(NMe2)3, bonded to 3 H and N; its sort is unchecked against measurements", "r²SCAN": 285.45, "RPBE": 285.39, "PBEsol": 285.32}, {"member": "Ru(0001), with a full layer of H in fcc hollows", "note": "1s of C in Al(NMe2)3, bonded to 3 H and N; its sort is unchecked against measurements", "r²SCAN": 284.92, "RPBE": 284.95, "PBEsol": 284.95}, {"member": "Ru(0001), with a quarter layer of O in hcp hollows (2×2)", "note": "1s of C in Al(NMe2)3, bonded to 3 H and N; the mean of 3 at 285.28 and 3 at 285.01 in r²SCAN; its sort is unchecked against measurements", "r²SCAN": 285.14, "RPBE": 285.16, "PBEsol": 285.12}], "agreement": {"margin": 0.1, "all methods": {"on_each_member's_sign": {"agree": 3, "disagree": 0}, "on_each_pair's_order": {"agree": 3, "disagree": 0}}, "RPBE against r²SCAN": {"on_each_member's_sign": {"agree": 3, "disagree": 0}, "on_each_pair's_order": {"agree": 3, "disagree": 0}, "mean_difference": -0.00333, "mean_absolute_difference_as_percent_of_the_mean_size": 0.0, "mean_absolute_difference_in_changes_between_members_as_percent_of_their_mean_size": 17.0}, "PBEsol against r²SCAN": {"on_each_member's_sign": {"agree": 3, "disagree": 0}, "on_each_pair's_order": {"agree": 3, "disagree": 0}, "mean_difference": -0.04, "mean_absolute_difference_as_percent_of_the_mean_size": 0.0, "mean_absolute_difference_in_changes_between_members_as_percent_of_their_mean_size": 30.2}}}, {"quantity": "shift from free Al(NMe2)3's C bonded to 3 H and N, in eV", "methods_and_checks": ["Plane-wave PAW DFT in VASP 6.6.1, as the difference of total energies with and without a core hole, corrected on a surface for the hole's periodic images. Each functional takes the same structure, which r²SCAN+rVV10 in our DFT code relaxed, mostly from a learned potential's proposal. Each element's binding energies are tied to one measured line, so the functionals' agreement on their size shows little, and it's their changes between members that test them. The runs have a frozen core, and on our test molecules r²SCAN's 2p shifts of Al, Si, P and S were on average 6 to 7% larger than all-electron PySCF's, by up to 0.6 eV, and some metals' were off by as large a share or more. A small shift whose initial- and final-state parts nearly cancel can be off by a larger one. A member with unlike atoms of an element gives the sort that its note names. Unless the quantity names an element, that atom can be of another element from one member to the next, as the one that binds comes first. Outside metals each face has its own zero, its vacuum level, so a change of binding energy between faces includes that of their potentials, and spectra wouldn't show it as it stands. Members can differ in their site and coverage, and their own records have the known errors."], "members": [{"member": "bare Ru(0001)", "note": "1s of C in Al(NMe2)3, bonded to 3 H and N; counted from free Al(NMe2)3's C bonded to 3 H and N; its sort is unchecked against measurements", "r²SCAN": -0.55, "RPBE": -0.71, "PBEsol": -0.54}, {"member": "Ru(0001), with a full layer of H in fcc hollows", "note": "1s of C in Al(NMe2)3, bonded to 3 H and N; counted from free Al(NMe2)3's C bonded to 3 H and N; its sort is unchecked against measurements", "r²SCAN": -1.12, "RPBE": -1.18, "PBEsol": -1.06}, {"member": "Ru(0001), with a quarter layer of O in hcp hollows (2×2)", "note": "1s of C in Al(NMe2)3, bonded to 3 H and N; the mean of 3 at -0.56 and 3 at -0.83 in r²SCAN; counted from free Al(NMe2)3's C bonded to 3 H and N; its sort is unchecked against measurements", "r²SCAN": -0.69, "RPBE": -0.79, "PBEsol": -0.61}], "agreement": {"margin": 0.1, "all methods": {"on_each_member's_sign": {"agree": 3, "disagree": 0}, "on_each_pair's_order": {"agree": 2, "disagree": 0, "too_close_to_tell": 1}}, "RPBE against r²SCAN": {"on_each_member's_sign": {"agree": 3, "disagree": 0}, "on_each_pair's_order": {"agree": 2, "disagree": 0, "too_close_to_tell": 1}, "mean_difference": -0.107, "mean_absolute_difference_as_percent_of_the_mean_size": 13.6, "mean_absolute_difference_in_changes_between_members_as_percent_of_their_mean_size": 17.5}, "PBEsol against r²SCAN": {"on_each_member's_sign": {"agree": 3, "disagree": 0}, "on_each_pair's_order": {"agree": 2, "disagree": 0, "too_close_to_tell": 1}, "mean_difference": 0.05, "mean_absolute_difference_as_percent_of_the_mean_size": 6.4, "mean_absolute_difference_in_changes_between_members_as_percent_of_their_mean_size": 12.3}}}, {"quantity": "shift from the substrate's own line, of a surface atom that the species has changed, in eV", "methods_and_checks": ["Plane-wave PAW DFT in VASP 6.6.1, as the difference of total energies with and without a core hole, corrected on a surface for the hole's periodic images. Each functional takes the same structure, which r²SCAN+rVV10 in our DFT code relaxed, mostly from a learned potential's proposal. Each element's binding energies are tied to one measured line, so the functionals' agreement on their size shows little, and it's their changes between members that test them. The runs have a frozen core, and on our test molecules r²SCAN's 2p shifts of Al, Si, P and S were on average 6 to 7% larger than all-electron PySCF's, by up to 0.6 eV, and some metals' were off by as large a share or more. A small shift whose initial- and final-state parts nearly cancel can be off by a larger one. A member with unlike atoms of an element gives the sort that its note names. Unless the quantity names an element, that atom can be of another element from one member to the next, as the one that binds comes first. Outside metals each face has its own zero, its vacuum level, so a change of binding energy between faces includes that of their potentials, and spectra wouldn't show it as it stands. Members can differ in their site and coverage, and their own records have the known errors."], "members": [{"member": "bare Ru(0001)", "note": "3d5/2 of surface Ru bonded to 9 Ru, and to N and Al of the species; its sort is unchecked against measurements", "r²SCAN": -0.21, "RPBE": -0.21, "PBEsol": -0.19}, {"member": "Ru(0001), with a full layer of H in fcc hollows", "note": "3d5/2 of surface Ru bonded to 2 H and 9 Ru, and to N of the species; its sort is unchecked against measurements", "r²SCAN": -0.1, "RPBE": -0.1, "PBEsol": -0.1}, {"member": "Ru(0001), with a quarter layer of O in hcp hollows (2×2)", "note": "3d5/2 of surface Ru bonded to H and 9 Ru; its sort is unchecked against measurements", "r²SCAN": -0.41, "RPBE": -0.39, "PBEsol": -0.36}], "agreement": {"margin": 0.1, "all methods": {"on_each_member's_sign": {"agree": 2, "disagree": 0, "too_close_to_tell": 1}, "on_each_pair's_order": {"agree": 2, "disagree": 0, "too_close_to_tell": 1}}, "RPBE against r²SCAN": {"on_each_member's_sign": {"agree": 2, "disagree": 0, "too_close_to_tell": 1}, "on_each_pair's_order": {"agree": 3, "disagree": 0}, "mean_difference": 0.00667, "mean_absolute_difference_as_percent_of_the_mean_size": 2.8, "mean_absolute_difference_in_changes_between_members_as_percent_of_their_mean_size": 6.5}, "PBEsol against r²SCAN": {"on_each_member's_sign": {"agree": 2, "disagree": 0, "too_close_to_tell": 1}, "on_each_pair's_order": {"agree": 2, "disagree": 0, "too_close_to_tell": 1}, "mean_difference": 0.0233, "mean_absolute_difference_as_percent_of_the_mean_size": 9.7, "mean_absolute_difference_in_changes_between_members_as_percent_of_their_mean_size": 16.1}}}]}